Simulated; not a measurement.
{"formula": "Ti5Co4Al", "space_group": "P4/mmm", "property": "relaxed structure and formation energy", "method": {"name": "r²SCAN", "program": "dft", "known_error": "On magnetic metals in our tests, it missed measured formation enthalpies by 0.08 eV per atom and volumes by 2% on average. Its competing phases and elements may have used any of our builds. Put on one zero, their energies agreed within 0.13 meV per atom in nine of ten, but about one magnetic run in fifty ended in another state."}, "notes": ["A learned potential took the relaxation's first steps, and DFT finished it. No distortion of lower symmetry was looked for, except any that an order of spins or orbitals brings, so the crystal may be unstable against one.", "The hull is built from a list of measured and predicted phases of these elements, in the same method. Most of those were relaxed by a learned potential and then loosely by DFT, which in a few left the potential's cell as it was.", "In our tests the cohesive energies of 22 transition metals missed by 0.4 eV per atom on average, and a compound carries its elements' errors in proportion.", "The states at the Fermi level are averaged over about 0.1 eV.", "A label such as Ti1 counts that element's sites, in the structure's order.", "The formation energy is relative to ω-Ti (lower in r²SCAN than its usual form), ferromagnetic fcc Co (lower in r²SCAN than its usual form) and fcc Al.", "Our list of phases has no other structure of this formula, so none was compared.", "r²SCAN puts the magnetic metals Cr, Fe and Co too low in energy beside many of their compounds, so one that has been made can seem unstable, most of all where that element is among its competing phases. In our tests, the formation energies of CoSb, Co₂P, Zr₂Co, HfCo₂, FeGe, FeSi and Cr₃Si lay about 0.1 to 0.2 eV per atom above measured ones, but those of Pt's alloys with Cr or Fe (CrPt₃, FePt, FePt₃ and Fe₃Pt) lay about as far below.", "r²SCAN can give a metal moments that are too large, or that the real one lacks, and can choose the wrong order."], "values": {"formation_energy_eV_per_atom": -0.397, "energy_above_hull_meV_per_atom": 28, "cohesive_energy_eV_per_atom": 4.99, "band_gap_eV": 0.0, "states_at_fermi_level_per_eV_per_atom": 0.49, "unenhanced_sommerfeld_coefficient_mJ_per_K2_per_mol_of_atoms": 1.16, "density_g_per_cm3": 6.0, "volume_Å3_per_atom": 13.9, "magnetic_order": "ferromagnetic", "kind_of_order_is_decided_in_this_method": true, "net_moment_μB_per_formula_unit": 4.67, "dimensions_of_bonding": 3, "is_polar": false, "nearest_neighbours_Å": {"Ti–Co": 2.58, "Ti–Al": 2.77}, "neighbours": {"Ti1": "8 Co at 2.58 Å and 6 Ti (2 at 2.98 and 4 at 2.99 Å)", "Ti2": "8 Co (4 at 2.58 and 4 at 2.60 Å) and 6 Ti (2 at 2.98 and 4 at 2.99 Å)", "Ti3": "4 Co at 2.60 Å, 4 Al at 2.77 Å and 5 Ti (1 at 2.98 and 4 at 2.99 Å)", "Co1": "8 Ti (4 at 2.58 and 4 at 2.60 Å) and 6 Co (1 at 2.96, 1 at 2.98 and 4 at 2.99 Å)", "Co2": "8 Ti (4 at 2.58 and 4 at 2.60 Å) and 5 Co (1 at 2.98 and 4 at 2.99 Å)", "Al": "8 Ti at 2.77 Å and 4 Al at 2.99 Å"}, "shortest_distances_of_other_pairs_Å": {"Co–Al": 3.29}, "lowest_mixture_of_other_formulas": [{"formula": "TiCo", "space_group": "Pm-3m", "share_of_atoms": 0.6, "formation_energy_eV_per_atom": -0.408, "structure_is_from": "the Materials Project"}, {"formula": "Ti3Al", "space_group": "P6_3/mmc", "share_of_atoms": 0.2, "formation_energy_eV_per_atom": -0.296, "structure_is_from": "the Materials Project"}, {"formula": "Co2TiAl", "space_group": "Fm-3m", "share_of_atoms": 0.2, "formation_energy_eV_per_atom": -0.604, "structure_is_from": "the Materials Project"}], "energy_above_that_mixture_meV_per_atom": 28}, "structure": {"cell": {"a": 2.994, "c": 15.502}, "sites": [["Ti", "1a", 0, 0, 0], ["Ti", "2g", 0, 0, 0.1925], ["Ti", "2g", 0, 0, 0.3848], ["Co", "2h", 0.5, 0.5, 0.0955], ["Co", "2h", 0.5, 0.5, 0.2878], ["Al", "1d", 0.5, 0.5, 0.5]], "relaxed_in": "r²SCAN", "before_relaxation": {"source": "a calculated one from the Alexandria database", "space_group": "P4/mmm", "cell": {"a": 2.921, "c": 16.184}, "sites": [["Ti", "1a", 0, 0, 0], ["Ti", "2g", 0, 0, 0.1885], ["Ti", "2g", 0, 0, 0.379], ["Co", "2h", 0.5, 0.5, 0.0942], ["Co", "2h", 0.5, 0.5, 0.2787], ["Al", "1d", 0.5, 0.5, 0.5]]}}, "run_times": {"relaxation_and_ground_state": ["The learned potential PET-OMat, first guess at the structure, which DFT may not use (10 atoms): 8 s on 4 vCPUs (Intel Xeon).", "r²SCAN single point, 7 runs (10 atoms): from 11 s (288 k-points, light settings) to 21 s (288 k-points, spin-polarised, light settings) on 4 vCPUs (Intel Xeon), summing to 1.8 min.", "r²SCAN single point, 23 runs (spin-polarised): from 8 s (20 atoms, 144 k-points, light settings) to 91 s (40 atoms, 108 k-points, light settings) on 16 vCPUs, summing to 7.1 min.", "r²SCAN relaxation, 5 runs (spin-polarised): from 13 s (10 atoms, 324 k-points, 6 steps) to 2.0 min (40 atoms, 84 k-points, 6 steps) on 16 vCPUs, summing to 3.9 min.", "r²SCAN single point with band energies (10 atoms, 676 k-points, bands at 169 k-points, spin-polarised): 35 s on 16 vCPUs (Intel Xeon).", "Together these used 3.2 vCPU-hours."]}}